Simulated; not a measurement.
{"formula": "Fe2Co13", "space_group": "P-1", "property": "relaxed structure and formation energy", "method": {"name": "r²SCAN", "program": "dft", "known_error": "On magnetic metals in our tests, it missed measured formation enthalpies by 0.08 eV per atom and volumes by 2% on average. Its competing phases and elements may have used any of our builds. Put on one zero, their energies agreed within 0.13 meV per atom in nine of ten, but about one magnetic run in fifty ended in another state."}, "notes": ["A learned potential took the relaxation's first steps, and DFT finished it. No distortion of lower symmetry was looked for, except any that an order of spins or orbitals brings, so the crystal may be unstable against one.", "The hull is built from a list of measured and predicted phases of these elements, in the same method. Most of those were relaxed by a learned potential and then loosely by DFT, which in a few left the potential's cell as it was.", "In our tests the cohesive energies of 22 transition metals missed by 0.4 eV per atom on average, and a compound carries its elements' errors in proportion.", "The states at the Fermi level are averaged over about 0.1 eV.", "A label such as Co1 counts that element's sites, in the structure's order.", "The formation energy is relative to ferromagnetic bcc Fe and ferromagnetic fcc Co (lower in r²SCAN than its usual form).", "Our list of phases has no other structure of this formula, so none was compared.", "r²SCAN puts the magnetic metals Cr, Fe and Co too low in energy beside many of their compounds, so one that has been made can seem unstable, most of all where that element is among its competing phases. In our tests, the formation energies of CoSb, Co₂P, Zr₂Co, HfCo₂, FeGe, FeSi and Cr₃Si lay about 0.1 to 0.2 eV per atom above measured ones, but those of Pt's alloys with Cr or Fe (CrPt₃, FePt, FePt₃ and Fe₃Pt) lay about as far below.", "r²SCAN can give a metal moments that are too large, or that the real one lacks, and can choose the wrong order."], "structure": {"cell": {"a": 4.302, "b": 5.57, "c": 7.488, "alpha": 102.77, "beta": 106.33, "gamma": 97.58}, "sites": [["Fe", "2i", 0.4003, 0.7958, 0.5344], ["Co", "1a", 0, 0, 0], ["Co", "2i", 0.0092, 0.0028, 0.6702], ["Co", "2i", 0.1895, 0.3967, 0.2624], ["Co", "2i", 0.2018, 0.401, 0.9335], ["Co", "2i", 0.2051, 0.4005, 0.6035], ["Co", "2i", 0.3947, 0.7973, 0.1952], ["Co", "2i", 0.4043, 0.8002, 0.8699]], "relaxed_in": "r²SCAN", "before_relaxation": {"source": "a calculated one from the Alexandria database", "space_group": "P-1", "cell": {"a": 4.32, "b": 5.597, "c": 7.482, "alpha": 102.91, "beta": 106.48, "gamma": 97.66}, "sites": [["Fe", "2i", 0.4005, 0.7952, 0.5341], ["Co", "1a", 0, 0, 0], ["Co", "2i", 0.0069, 0.0018, 0.669], ["Co", "2i", 0.1911, 0.3975, 0.2632], ["Co", "2i", 0.2008, 0.4007, 0.9331], ["Co", "2i", 0.2024, 0.3999, 0.6028], ["Co", "2i", 0.3968, 0.7976, 0.1967], ["Co", "2i", 0.4025, 0.8005, 0.869]]}}, "values": {"formation_energy_eV_per_atom": -0.004, "energy_above_hull_meV_per_atom": 54, "cohesive_energy_eV_per_atom": 4.72, "band_gap_eV": 0.0, "states_at_fermi_level_per_eV_per_atom": 0.66, "unenhanced_sommerfeld_coefficient_mJ_per_K2_per_mol_of_atoms": 1.57, "density_g_per_cm3": 8.87, "volume_Å3_per_atom": 10.95, "magnetic_order": "ferromagnetic", "kind_of_order_is_decided_in_this_method": true, "net_moment_μB_per_formula_unit": 29.26, "dimensions_of_bonding": 3, "is_polar": false, "nearest_neighbours_Å": {"Co–Co": 2.45, "Fe–Co": 2.47}, "neighbours": {"Fe": "11 Co at 2.47 to 2.54 Å and 1 Fe at 2.54 Å [cuboctahedron]", "Co1 and Co4": "12 Co at 2.47 to 2.49 Å [cuboctahedron]", "Co2": "9 Co at 2.47 to 2.54 Å and 3 Fe (1 at 2.48, 1 at 2.53 and 1 at 2.54 Å) [cuboctahedron]", "Co3 and Co6": "10 Co at 2.45 to 2.53 Å and 2 Fe at 2.51 to 2.54 Å [cuboctahedron]", "Co5": "3 Fe (2 at 2.47 and 1 at 2.51 Å) and 9 Co at 2.47 to 2.55 Å [cuboctahedron]", "Co7": "11 Co at 2.45 to 2.50 Å and 1 Fe at 2.50 Å [cuboctahedron]"}, "lowest_mixture_of_other_formulas": [{"formula": "Co", "share_of_atoms": 0.689}, {"formula": "Fe3Co4", "space_group": "I4/mmm", "share_of_atoms": 0.311, "formation_energy_eV_per_atom": -0.189, "structure_is_from": "Alexandria"}], "energy_above_that_mixture_meV_per_atom": 54}, "notes_on_the_results": {"notes": ["The relaxed crystal is itself among the listed phases, one from Alexandria."]}, "run_times": {"relaxation_and_ground_state": ["The learned potential PET-OMat, first guess at the structure, which DFT may not use (15 atoms): 8 s on 4 vCPUs (AMD EPYC).", "r²SCAN single point, 26 runs: from 31 s (15 atoms, 60 k-points, spin-polarised) to 13 min (30 atoms, 160 k-points, spin-polarised, light settings) on 4 vCPUs, summing to 91 min.", "r²SCAN single point, 12 runs (spin-polarised): from 23 s (15 atoms, 320 k-points, light settings) to 4.1 min (60 atoms, 140 k-points) on 16 vCPUs, summing to 15 min.", "r²SCAN single point, 3 runs (spin-polarised): from 4 s (30 atoms, 150 k-points, light settings) to 5 s (15 atoms, 576 k-points) on one H100 GPU, summing to 14 s.", "r²SCAN relaxation, 5 runs (spin-polarised): from 47 s (15 atoms, 270 k-points, 6 steps) to 4.8 min (60 atoms, 60 k-points, 8 steps) on 16 vCPUs (AMD EPYC), summing to 9.9 min.", "r²SCAN single point, with its SCF unconverged, 9 runs (15 atoms, 300 k-points, spin-polarised, light settings): 12 to 26 min each on 4 vCPUs, summing to 2.8 h.", "r²SCAN single point, with its SCF unconverged, 4 runs (30 atoms, spin-polarised, light settings): from 4.8 min (168 k-points) to 7.0 min (150 k-points) on 16 vCPUs (AMD EPYC), summing to 24 min.", "r²SCAN single point, 4 runs (spin-polarised, light settings): from 2.5 min (15 atoms, 300 k-points) to 21 min (30 atoms, 168 k-points) on one H100 GPU, summing to 33 min.", "r²SCAN single point, 11 runs (spin-polarised, light settings): from 3.5 min (15 atoms, 300 k-points) to 19 min (30 atoms, 150 k-points) on 32 vCPUs, summing to 83 min.", "r²SCAN single point (15 atoms, 300 k-points, spin-polarised, light settings): 7.2 min on 4 vCPUs (Intel Xeon 6975P-C).", "r²SCAN relaxation (15 atoms, 264 k-points, spin-polarised, 5 steps): 4.3 min on 16 vCPUs (Intel Xeon).", "r²SCAN single point with band energies, 3 runs (15 atoms, 576 k-points, spin-polarised): from 57 s (bands at 224 k-points) to 2.4 min (bands at 225 k-points) on 16 vCPUs, summing to 4.3 min.", "Together these used 77 vCPU-hours and 33 min of an H100."]}}